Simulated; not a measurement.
{"formula": "K2TlAs", "space_group": "P2_1/m", "property": "Bader charges", "method": {"name": "r²SCAN+rVV10, with Bader's analysis of the density", "program": "our DFT code", "known_error": "In our tests on over 100 crystals, our DFT code's and VASP's mean charges of an element differed by 0.01 e in the median, and by about 0.3 e at most, in perchlorates, where our DFT code's match a calculation with all the electrons."}, "notes": ["A Bader charge is not an oxidation state: in a salt it's usually smaller, and in an alloy it also counts how the atoms share the space.", "Our own script averages the atoms' charges, and gives any maximum of the density on a bond between two like atoms of a non-metal or metalloid to those atoms.", "The values leave out spin–orbit coupling.", "The remaining notes are on the crystal's structure and ground state.", "Without spin–orbit coupling, a narrow gap in r²SCAN+rVV10 of a compound of Sb, Te, Hg or Tl can be too wide as well as too narrow."], "values": {"mean_charges_e": {"K": 0.74, "Tl": -0.19, "As": -1.29}, "mean_basin_volumes_Å3": {"K": 24.3, "Tl": 44.0, "As": 45.9}}, "structure": {"cell": {"a": 6.92, "b": 4.406, "c": 9.639, "beta": 109.54}, "sites": [["K", "2e", 0.1989, 0.25, 0.4179], ["K", "2e", 0.7465, 0.25, 0.9337], ["Tl", "2e", 0.6387, 0.25, 0.2758], ["As", "2e", 0.1499, 0.25, 0.7848]], "relaxed_in": "r²SCAN+rVV10", "starting_structure": "a calculated one from the Alexandria database"}, "ground_state": {"method": "r²SCAN+rVV10", "program": "our DFT code", "energy_above_hull_meV_per_atom": 0, "magnetic_order": "none"}, "run_times": {"this_property": ["Our DFT code, r²SCAN+rVV10 single point with Bader charges (8 atoms, 140 k-points): 36 s on 4 vCPUs (Intel Xeon)."]}}